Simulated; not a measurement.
{"film": "RhAl", "face": "RhAl(110)", "precursor": "[RhCl(CO)2]2", "co_reactants": ["AlCl3", "H2"], "about": "A calculated cycle of thermal atomic layer deposition (ALD), in growth on one face of the film itself, so it says nothing of nucleation on another material. Its values are calculated, and use a measurement only where they say so. The precursor and the process may never have been tried, and volatility wasn't calculated. * marks an adsorbed species, (g) a gas and (s) a solid. Formulas show which atoms are joined, and no multiple bonds.", "caveat": "In rev-vdW-DF2's tests of this slab with Cl, CO and an adatom, a finer k-mesh than the energies' moved an energy of adsorption by up to 0.04 eV (2.3%), a wider cell (where the site was the same) by 0.009 eV (0.5%), and more held layers by 0.06 eV (3.7%), where the percentages are of those energies' mean size.", "series": ["Thermal ALD on RhAl(110) with AlCl3 and then H2, in which the metal's precursor changes", "Thermal ALD on RhAl(110) from [RhCl(CO)2]2, in which the co-reactant changes", "Thermal ALD from [RhCl(CO)2]2 and AlCl3 and then H2, in which the film or its face changes"], "conditions": "[RhCl(CO)2]2 at 10 Pa for 2 s, then AlCl3 at 100 Pa for 10 s, then H2 at 100 Pa for 10 s, each followed by 5 s in vacuum. Single RhCl(CO)2 units are in equilibrium with larger molecules, which are taken to land as such units with no barrier. Single AlCl3 units are in equilibrium with larger molecules, which are taken to land as such units with no barrier.", "method": {"slab": "The slab was cut from the crystal at rev-vdW-DF2's lattice (a = 2.990 Å), and is 6.4 Å thick, with its lowest 50% of atoms held and Al and Rh outermost. In rev-vdW-DF2 it had the lowest surface energy of 8 endings of 5 low-index faces that aren't polar, each in its smallest cell, at chemical potentials midway between those of the film's equilibria with its two neighbouring solids.", "dft": "Plane-wave PAW DFT in our DFT code. Each adsorbed fragment and each step was calculated alone on a slab about 11 to 14 Å wide. Learned potentials proposed poses and paths, and rev-vdW-DF2 gave the structures and the adsorbates' harmonic vibrations. r²SCAN+rVV10, optB88-vdW and RPBE are single points on those. optB88-vdW is close kin to rev-vdW-DF2, so their agreement shows little. RPBE has no dispersion, and can leave a molecule unbound on those structures, which acts as a false barrier to its landing, so its kinetics means little for bulky precursors.", "network": "The steps were listed by rule: the loss of each ligand, the scissions of small fragments, chosen transfers of H and of ligands, and the ways to volatile products. A step outside that list may be faster. A metal complex or silane that any of our cycles doses is taken only in the pose in which it lands, even where a step makes it on the face. Some have a form that is lower by 0.2 to about 2 eV, so such a step can be far too slow. No step here joins C* to C2*, which can matter. The co-reactant by itself runs on all this cycle's steps, which depend on the precursor's ligands, so its own deposit, and whether growth counts as self-limited, can differ greatly between cycles on one face.", "rates": "Harmonic transition-state theory, on the adsorbates' own modes less a saddle's lowest, with those under 50 cm⁻¹ raised to that, and ideal gases with their full entropy. There's no tunnelling, and equivalent paths count once. Diffusion and a molecule's landing in its adsorbed state are assumed to have no barrier. An atom joins or leaves a solid, with no barrier, as a bare adatom. On a flat face a lone one usually lies well above the solid, so the last ligand may leave more easily at a real step or island. A metal atom can also do so with one of the face's O, as at a kink, and in a further run with one halogen. Either can give etching, which may or may not be real. Where DFT's layers of a compound film's own elements, or of Al or Zn, gather into islands, atoms also pass straight between those and the solids, which can speed etching as well as growth, though a step's values are a lone adatom's. Other atoms first have to leave theirs.", "simulation": "Our own mean-field rate equations, with 15 sites a nm² and nothing fitted to measurements, ran from the clean face for up to 100 cycles. Residues can go on building up for thousands, so even a growth that isn't marked as still changing may later fall, or stop. By-products never return, one with a metal, Si or B but no C or H leaves no faster than its vapour pressure in that functional allows (where it isn't also a reactant, and the calculated solids and 100 Pa of O2 can make it up; RPBE's is often many powers of ten above the others', and can give false etching), and the face keeps its structure. In a cycle, residues stay on top and block the face, and a solid that their chemical potentials favour is only noted. The precursor was also run by itself, on the steps that all its cycles on this face share, and once more with its metal's carbides, nitrides, oxides and phosphides free to grow and one atomic layer of the film within reach. Any carbon of its own can also become graphite, with no barrier, in a third such run, and in no other. In those three its own O, and its N except on a nitride, are crowded as its other fragments are. No other solid has a surface of its own, so the model can miss the growth of an oxide that ends a real window. The cycles ended sooner only where they repeated exactly, or were very slow to integrate. Any others are marked as still changing if their deposit varied by over 5% plus 0.005 atoms a nm² in the last 30, unless they swing. A swing's mean can depend on the time steps. The metal and each calculated compound of the film's two elements can grow, with no barrier to nucleation or to mixing, though a bare metal atom reaches a compound only through its pure solid, and one atomic layer of the earlier film can react in each cycle, or in the whole of a reactant's run by itself. Many windows rest on that depth. Bare foreign adatoms that are under 1e-20 a site name no solid, unless the face also holds islands of them, or bare carbon chains. A gas whose solids weren't calculated is assumed to have another halide's vapour pressure: RhCl3 takes RhI3's. In rev-vdW-DF2 at 300 °C, 37 pairs of one metal's like chlorides, bromides and iodides, of which at least one was under 100 Pa, differed by a mean 0.8 powers of ten (6% of the free energy of vaporisation), and Mo's and Rh's fluorides by up to 4.", "crowding": "A fragment's binding weakens as in DFT's layers of it, or of one with the same two or more atoms other than H, and steeply beyond the densest, which a small cell can make too sharp for a large ligand. Any other, and NH3, is raised by the layer's spreading pressure times its van der Waals footprint, and if it's volatile by at most its binding. Any attraction in DFT's layers is left out, unless single atoms gather into islands. A gas with a calculated vapour pressure counts as volatile above 1e-4 Pa, a sharp switch that can itself start or stop the growth. Only this cycle's own layers lend their curves, so another cycle on this face may crowd the same fragment differently. A molecule that may lie on top of the layer takes almost no room, so one that evaporates slowly can pile up past a layer. A metal complex's saddle is raised as its reactants are, and any other by the mean of its two sides. There are no hydrogen bonds between unlike species, so NH3 and H2O are hindered too much. In 5678 of our rev-vdW-DF2 calculations of a fragment or a saddle in a layer of another, made after this rule was chosen, the mean rise was 0.52 eV, and 0.80 eV by this rule, whose mean error was 0.50 eV (77% of the rises' mean size). 40% of those layers were of O, CO, Cl or F, and 75% on pure metals. A full layer can jam, since a step's products need their whole size in it, which can give a false lack of growth. Growth can be very sensitive to those sizes: making one residue 7% smaller cut one cycle's a hundredfold, and giving fragments that differ only in H their own sizes, in place of one, moved some onsets by over 200 K, in several functionals alike. The model also assumes that H crowds only H, that bare metal atoms crowd only each other, that a co-reactant's own O, N, halogen, Si, B, Al or Zn species crowd only each other (but for O beside a halide or oxide precursor), and that all the rest crowd each other. In DFT's layers those groups do crowd each other. The assumption stands in for a real layer's defects and for reactions on top of it, so the groups' amounts can add up to more than a real face holds. One further run has a single group."}, "checks_against_measurements": ["This model missed our pass mark against published processes (70% of each outcome right, and temperatures within 50 K, better than guessing their median and 75% in order). So did an earlier version, whose cases guided its changes. It ran at its own doses, on flat faces, and is fitted to no case, but wasn't built blind to any. Growth counted, self-limited or not, at any temperature that the paper tried, unless one foreign solid stayed favoured. The figures are rev-vdW-DF2's. Its new cases are too few for a pass. Of 6 processes that grew the metal, it grew it in 3, but all of those are just old cases with one more dose. In 6 that grew an oxide or a nitride, it grew no metal, but nothing else either. For 7 precursors, its temperatures of decomposition were a mean 219 K from the published ones (42% of the absolute temperature; +162 K with its sign), or 120 K (23%; +40 K) if their carbon can become graphite, against 85 K for guessing their median. Many of the published ones are only upper bounds, and one is disputed. On the old cases, which are no test of the changes, it grew the metal in 19 of the 24 that did (RPBE in 4, and rev-vdW-DF2 in 2 if every adsorbate crowds every other), and wrongly in 3 of the 11 that didn't. It was off by 78 K (16%; +58 K) in 18 lowest reported temperatures of growth, against 47 K for guessing, and by 267 K (50%; +255 K) in 8 of decomposition, or 126 K (24%; +37 K) with graphite, against 86 K. Temperatures outside 50 to 650 °C count as those ends, and without graphite 9 of the 15 precursors didn't decompose below 650 °C. Most of the processes that grew the metal burn the ligands of Ru, Rh or Ir, and none confirms the model's growth from a chloride, or of a silicide or an aluminide.", "Against the tabulated enthalpies of 26 whole reactions of 12 precursors (halides, carbonyls and RuO₄), for each molecule of precursor, the mean absolute error was 1.57 eV (47% of the mean size) in rev-vdW-DF2, 1.59 (47%) in r²SCAN+rVV10, 1.94 (57%) in optB88-vdW and 1.76 (52%) in RPBE. Every one was too far uphill in every method, so the methods' spread doesn't show this error. VASP repeated three of them in all but RPBE, and was a further 0.05 to 0.36 eV uphill (2% to 13% of the error). In rev-vdW-DF2, 93 differences between them of over 0.3 eV (5.1 on average) were 15% off, and 95% had the right sign. So rev-vdW-DF2 missed our pass mark (0.5 eV and 15%). For 3 that burn two precursors' ligands, the mean absolute error was 5.53 eV (8.9% of the mean size) in rev-vdW-DF2, 4.46 (7.1%) in r²SCAN+rVV10, 5.67 (9.1%) in optB88-vdW and 4.88 (7.8%) in RPBE. So rev-vdW-DF2 missed our pass mark (the same).", "Against 15 barriers of small molecules on Ru, Rh, Ir and NiAl, derived from measurements (three are those of functionals that match molecular beams, one of them RPBE), the mean absolute error was 0.41 eV (46% of the mean size) in rev-vdW-DF2, 0.50 (55%) in r²SCAN+rVV10, 0.35 (39%) in optB88-vdW and 0.16 (18%) in RPBE. On average rev-vdW-DF2 put the 7 from the gas 0.56 eV (77%) too low, the 5 splittings on the surface 0.29 eV (31%) too low and the 3 recombinations 0.28 eV (22%) too high. In rev-vdW-DF2, 29 differences between them of over 0.2 eV (0.87 on average) were 58% off, and 86% had the right sign. So rev-vdW-DF2 missed our pass mark (0.2 eV and 25%, with differences under 50% off and 85% right in sign). RPBE met it. Trends between faces are barely tested. No measured case had a halogen, a precursor or a large ligand, or was on Mo or a silicide.", "Against 9 binding energies of H, O and small molecules on Ru, Rh and Ir, derived from measurements, the mean absolute error was 0.33 eV (29% of the mean size) in rev-vdW-DF2, 0.49 (43%) in r²SCAN+rVV10, 0.33 (29%) in optB88-vdW and 0.29 (25%) in RPBE. In rev-vdW-DF2, all of them were too strong. RPBE's error is mostly that of NH₃ and two alkanes, which it binds too weakly or not at all. In rev-vdW-DF2, 7 differences between them of over 0.2 eV (0.61 on average) were 25% off, and 100% had the right sign. So rev-vdW-DF2 missed our pass mark (0.2 eV and 25%, with differences under 50% off and 85% right in sign). Trends between faces are barely tested. No measured case had a halogen, a precursor or a large ligand, or was on Mo or a compound."], "this_network": {"fragments": 54, "steps": {"with a saddle": 79, "with no saddle on their lowest proposed path": 3, "with an estimated top": 3, "dropped, since a fragment of theirs falls apart by itself": 1}, "layers": 14}, "how_steps_are_given": "Each functional's list is the reaction energy and the barrier (electronic, in eV), and log10 of the rate constant per second at 200, 300 and 400 °C. All are for the bare face, and count from reactants that lie apart, so crowding changes them. A rate is the constant times each reactant's coverage, and a landing's is for one site at its dose's pressure. The bonds and the prefactor are rev-vdW-DF2's, and the prefactor goes with the electronic barrier at 300 °C. The lists of fastest steps rank only scissions, chosen transfers and desorption, and not additions or most other reverse steps, which may be faster.", "cycle": {"simulation": "rev-vdW-DF2's at 225 °C", "outcome": "self-limited growth", "its mean cycle's balance for each Rh atom, to two figures, without traces but with side reactions, which an endless supply of gas can make huge": "0.39 [RhCl(CO)2]2(g) + 0.21 RhCl(CO)2(g) + 0.64 [AlCl3]2(g) + 2 H2(g) → 0.99 RhAl(s) + 0.3 AlCl3(g) + 2 CO(g) + 4 HCl(g)", "route": "One closed route along that cycle's net flows, for one unit of RhAl. Others run beside it, so its net reaction needn't be the balance.", "net": {"reaction": "1/2 [RhCl(CO)2]2(g) + 1/2 [AlCl3]2(g) + 2 H2(g) → RhAl(s) + 2 CO(g) + 4 HCl(g)", "electronic energy, and free energy at 200, 300 and 400 °C with each gas at 1 bar, in eV": {"rev-vdW-DF2": [3.16, 0.99, 0.57, 0.15], "r²SCAN+rVV10": [3.34, 1.18, 0.75, 0.34], "optB88-vdW": [3.47, 1.31, 0.88, 0.47], "RPBE": [2.92, 0.76, 0.34, -0.08]}, "agreement": "The functionals agree on the sign at 300 °C, where they differ by up to 0.54 eV, or 85% of its mean size.", "by_other_methods": {"about": "Enthalpy at 298 K, partly from measurement. The gases and the solid's free atoms are in each method, in Gaussians, with rev-vdW-DF2's vibrations. The atoms condense by their elements' measured enthalpies of sublimation (CRC Handbook, 2000), and a compound forms from its elements in rev-vdW-DF2. It has no spin–orbit coupling, whose lowering of a heavy atom would put deposition further downhill. No rate or simulation uses it. Against the tabulated enthalpies of 12 reductions of gaseous halides and oxides by H₂, the mean absolute error was 0.46 eV (20% of the mean size) in ωB97M-V, 0.55 (23%) in ωB97M(2) and 0.35 (15%) in CCSD(T). So ωB97M-V missed our pass mark (0.5 eV and 15%). On the 26 reactions by which the slabs' methods were checked, the mean absolute error was 0.72 eV (21% of the mean size) in ωB97M-V, 0.85 (25%) in ωB97M(2) and 0.32 (9.4%) in CCSD(T). On the 3 that burn ligands, the mean absolute error was 1.68 eV (2.7% of the mean size) in ωB97M-V, 1.68 (2.7%) in ωB97M(2) and 0.32 (2.1%) in CCSD(T) (on the 1 that gave a value). No scored case had Rh or Ir.", "enthalpy_at_25_°C_eV": {"ωB97M-V": 2.26, "ωB97M(2)": 2.79}}}, "doses": [{"dose": "[RhCl(CO)2]2", "sum": "1/2 [RhCl(CO)2]2(g) → Rh(s) + 2 CO(g) + Cl*", "steps": [{"step": "[RhCl(CO)2]2(g) → 2 RhCl(CO)2*", "times": "1/2", "rev-vdW-DF2": [-4.29, 0.0, 3.6, 3.6, 3.5], "r²SCAN+rVV10": [-4.77, 0.0, 3.6, 3.6, 3.5], "optB88-vdW": [-4.15, 0.0, 3.6, 3.6, 3.5], "RPBE": [-1.92, 0.0, 3.6, 3.5, 2.6]}, {"step": "RhCl(CO)2* → RhCl(CO)* + CO*", "rev-vdW-DF2": [-0.68, 0.19, 11.0, 11.3, 11.6], "r²SCAN+rVV10": [-0.71, 0.21, 10.8, 11.2, 11.4], "optB88-vdW": [-0.7, 0.18, 11.1, 11.5, 11.7], "RPBE": [-0.82, 0.19, 11.0, 11.3, 11.6], "bonds_at_the_saddle": "Rh–C 2.32 Å", "log10_prefactor": 13.0}, {"step": "RhCl(CO)* → RhCl* + CO*", "rev-vdW-DF2": [0.57, 0.88, 3.8, 5.4, 6.5], "r²SCAN+rVV10": [0.54, 0.84, 4.2, 5.7, 6.8], "optB88-vdW": [0.56, 0.89, 3.6, 5.3, 6.4], "RPBE": [0.47, 0.93, 3.2, 4.9, 6.2], "bonds_at_the_saddle": "Rh–C 2.59 Å", "log10_prefactor": 13.1}, {"step": "RhCl* → Rh* + Cl*", "rev-vdW-DF2": [-0.08, 0.11, 11.4, 11.6, 11.8], "r²SCAN+rVV10": [-0.1, 0.11, 11.5, 11.7, 11.8], "optB88-vdW": [-0.09, 0.1, 11.5, 11.7, 11.8], "RPBE": [-0.07, 0.12, 11.4, 11.6, 11.7], "bonds_at_the_saddle": "Rh–Cl 2.81 Å", "log10_prefactor": 12.6}, {"step": "CO* → CO(g)", "times": "2", "rev-vdW-DF2": [1.88, 1.88, -3.6, -0.3, 2.0], "r²SCAN+rVV10": [2.06, 2.06, -5.5, -1.9, 0.7], "optB88-vdW": [1.81, 1.81, -2.9, 0.3, 2.5], "RPBE": [1.52, 1.52, 0.2, 2.9, 4.7], "log10_prefactor": 16.3}, {"step": "Rh* → Rh(s)", "reaction_energy_eV": {"rev-vdW-DF2": -1.04, "r²SCAN+rVV10": -1.07, "optB88-vdW": -0.93, "RPBE": -0.76}}]}, {"dose": "AlCl3", "sum": "Rh(s) + 1/2 [AlCl3]2(g) → RhAl(s) + 3 Cl*", "steps": [{"step": "[AlCl3]2(g) → 2 AlCl3*", "times": "1/2", "rev-vdW-DF2": [-2.62, 0.0, 4.6, 3.9, 2.5], "r²SCAN+rVV10": [-2.86, 0.0, 4.7, 4.5, 3.7], "optB88-vdW": [-2.59, 0.0, 4.7, 4.1, 2.8], "RPBE": [-0.97, 0.0, 2.6, 1.1, 0.0]}, {"step": "AlCl3* → AlCl2* + Cl*, with no saddle by assumption", "note": "Many starts of AlCl3* fell apart as they relaxed on the learned potential PET-MAD, so the simulation lets it split and rejoin with no saddle, beside any path that has one. DFT didn't test that.", "reaction_energy_eV": {"rev-vdW-DF2": -0.16, "r²SCAN+rVV10": -0.18, "optB88-vdW": -0.12, "RPBE": -0.13}}, {"step": "AlCl2* → AlCl* + Cl*", "rev-vdW-DF2": [-0.09, 0.13, 11.2, 11.4, 11.6], "r²SCAN+rVV10": [-0.19, 0.08, 11.7, 11.9, 12.0], "optB88-vdW": [-0.02, 0.17, 10.9, 11.2, 11.4], "RPBE": [0.03, 0.21, 10.4, 10.8, 11.1], "bonds_at_the_saddle": "Al–Cl 2.70 Å", "log10_prefactor": 12.6}, {"step": "AlCl* → Al* + Cl*", "rev-vdW-DF2": [0.78, 0.94, 2.5, 4.2, 5.4], "r²SCAN+rVV10": [0.82, 1.05, 1.3, 3.3, 4.6], "optB88-vdW": [0.82, 0.96, 2.2, 4.0, 5.3], "RPBE": [1.17, 1.28, -1.1, 1.3, 2.9], "bonds_at_the_saddle": "Al–Cl 2.81 Å", "log10_prefactor": 12.5}, {"step": "Rh(s) + Al* → RhAl(s)", "reaction_energy_eV": {"rev-vdW-DF2": -1.54, "r²SCAN+rVV10": -1.76, "optB88-vdW": -1.51, "RPBE": -1.76}}]}, {"dose": "H2", "sum": "2 H2(g) + 4 Cl* → 4 HCl(g)", "steps": [{"step": "H2(g) → H2*", "times": "2", "rev-vdW-DF2": [-0.52, 0.0, 5.8, 5.7, 5.7], "r²SCAN+rVV10": [-0.71, 0.0, 5.8, 5.7, 5.7], "optB88-vdW": [-0.41, 0.0, 5.8, 5.7, 5.7], "RPBE": [-0.3, 0.0, 5.8, 5.7, 5.7]}, {"step": "H2* → 2 H*", "times": "2", "rev-vdW-DF2": [-0.47, 0.01, 13.0, 13.1, 13.1], "r²SCAN+rVV10": [-0.49, 0.0, 13.0, 13.1, 13.1], "optB88-vdW": [-0.45, 0.03, 13.0, 13.1, 13.1], "RPBE": [-0.43, 0.02, 13.0, 13.1, 13.1], "bonds_at_the_saddle": "H–H 1.18 Å", "log10_prefactor": 13.2}, {"step": "Cl* + H* → HCl*", "times": "4", "rev-vdW-DF2": [1.51, 1.58, -2.6, 0.3, 2.4], "r²SCAN+rVV10": [1.77, 1.77, -4.4, -1.1, 1.1], "optB88-vdW": [1.45, 1.56, -2.5, 0.4, 2.5], "RPBE": [1.17, 1.42, -0.9, 1.7, 3.5], "bonds_at_the_saddle": "Cl–H 1.52 Å", "log10_prefactor": 14.2}, {"step": "HCl* → HCl(g)", "times": "4", "rev-vdW-DF2": [0.25, 0.25, 11.3, 11.6, 11.9], "r²SCAN+rVV10": [0.26, 0.26, 11.2, 11.6, 11.8], "optB88-vdW": [0.28, 0.28, 10.9, 11.4, 11.6], "RPBE": [-0.01, 0.0, 13.0, 13.1, 13.1], "log10_prefactor": 13.9}]}]}, "competing_reactions": {"fastest_steps_of_each_reactant_and_ligand": {"RhCl(CO)2*": [{"step": "RhCl(CO)2* → Rh(CO)2* + Cl*, with no saddle by assumption", "note": "Many starts of RhCl(CO)2* fell apart as they relaxed on the learned potential PET-MAD, so the simulation lets it split and rejoin with no saddle, beside any path that has one. DFT didn't test that.", "reaction_energy_eV": {"rev-vdW-DF2": -0.73, "r²SCAN+rVV10": -0.78, "optB88-vdW": -0.73, "RPBE": -0.74}}, {"step": "RhCl(CO)2* → Rh(CO)2* + Cl*", "note": "Its lowest proposed path had no saddle. Any further barrier is the height of a pose on that path over the lowest one.", "rev-vdW-DF2": [-0.73, 0.14, 12.1, 12.4, 12.7], "r²SCAN+rVV10": [-0.78, 0.1, 12.5, 12.8, 13.0], "optB88-vdW": [-0.73, 0.14, 12.1, 12.4, 12.7], "RPBE": [-0.74, 0.09, 12.5, 12.8, 13.0], "log10_prefactor": 13.6}, {"step": "RhCl(CO)2* + AlCl2* → AlCl3* + Rh(CO)2*", "note": "Its top is the highest of several saddles.", "rev-vdW-DF2": [-0.57, 0.0, 12.4, 12.3, 12.2], "r²SCAN+rVV10": [-0.6, 0.0, 12.5, 12.4, 12.3], "optB88-vdW": [-0.61, 0.0, 13.0, 12.8, 12.6], "RPBE": [-0.61, 0.07, 11.0, 11.1, 11.2], "bonds_at_the_saddle": "Rh–Cl 4.37 Å, Cl–Al 2.26 Å", "log10_prefactor": 12.3}, {"step": "RhCl(CO)2* → RhCl(CO)2(g)", "rev-vdW-DF2": [3.34, 3.34, -16.7, -10.6, -6.4], "r²SCAN+rVV10": [3.7, 3.7, -20.5, -13.8, -9.1], "optB88-vdW": [3.29, 3.29, -16.1, -10.2, -6.0], "RPBE": [1.86, 1.86, -1.0, 2.3, 4.6], "log10_prefactor": 18.7}], "AlCl3*": [{"step": "AlCl3* → AlCl2* + Cl*", "rev-vdW-DF2": [-0.16, 0.0, 12.9, 12.9, 12.8], "r²SCAN+rVV10": [-0.18, 0.0, 13.0, 13.1, 13.1], "optB88-vdW": [-0.12, 0.02, 12.5, 12.5, 12.6], "RPBE": [-0.13, 0.06, 12.2, 12.3, 12.3], "bonds_at_the_saddle": "Al–Cl 2.92 Å", "log10_prefactor": 12.9}, {"step": "RhCl(CO)2* + AlCl3* → AlCl4* + Rh(CO)2*", "note": "Its top isn't a converged saddle, but is held where a learned potential's was.", "rev-vdW-DF2": [-0.31, 0.24, 10.8, 11.2, 11.6], "r²SCAN+rVV10": [-0.34, 0.3, 10.2, 10.8, 11.2], "optB88-vdW": [-0.4, 0.17, 11.5, 11.9, 12.1], "RPBE": [-0.45, 0.19, 11.3, 11.7, 12.0], "log10_prefactor": 13.4}, {"step": "AlCl3* → AlCl3(g)", "rev-vdW-DF2": [1.94, 1.94, -3.5, -0.1, 2.3], "r²SCAN+rVV10": [2.15, 2.15, -5.7, -1.9, 0.7], "optB88-vdW": [1.94, 1.94, -3.5, -0.1, 2.2], "RPBE": [0.94, 0.94, 7.1, 8.6, 9.7], "log10_prefactor": 16.9}], "H2*": [{"step": "H2* → 2 H*", "values": "as above"}, {"step": "H2* → H2(g)", "rev-vdW-DF2": [0.52, 0.52, 9.4, 10.3, 10.9], "r²SCAN+rVV10": [0.71, 0.71, 7.3, 8.5, 9.4], "optB88-vdW": [0.41, 0.41, 10.5, 11.2, 11.6], "RPBE": [0.3, 0.3, 11.7, 12.1, 12.5], "log10_prefactor": 14.8}, {"step": "H2* + Cl* → HCl* + H*", "rev-vdW-DF2": [1.04, -0.2, 2.1, 3.8], "r²SCAN+rVV10": [1.28, 1.51, -2.3, 0.4, 2.3], "optB88-vdW": [1.0, 1.3, 0.0, 2.3, 3.9], "RPBE": [0.75, 1.22, 0.8, 3.0, 4.5], "bonds_at_the_saddle": "H–H 1.25 Å, H–Cl 1.46 Å", "log10_prefactor": 13.7}], "CO*": [{"step": "CO* → CO(g)", "values": "as above"}, {"step": "CO* → C* + O*", "rev-vdW-DF2": [1.41, 2.69, -16.0, -11.1, -7.7], "r²SCAN+rVV10": [1.41, 2.88, -17.9, -12.7, -9.0], "optB88-vdW": [1.26, 2.67, -15.8, -10.9, -7.5], "RPBE": [1.98, 3.08, -20.1, -14.5, -10.6], "bonds_at_the_saddle": "C–O 1.78 Å", "log10_prefactor": 12.6}]}, "the_precursor_alone": {"about": "One dose and purge of the precursor on the clean face at 400 °C, in rev-vdW-DF2's simulation.", "gases_given_off_less_taken_up_per_nm2": {"CO(g)": 350, "RhCl(CO)2(g)": -160, "Cl2(g)": 72, "AlCl3(g)": 7.5, "[RhCl(CO)2]2(g)": -5.4}, "left_on_each_nm2": {"Cl*": 7.8, "Rh*": 0.53}, "doubt": "For its gases to leave at 400 °C, the model's crowding has to weaken their binding: Cl2's by at least 2.0 eV. On a real face they may stay, or react in another way.", "one_of_its_routes": "RhCl(CO)2(g) → Rh(s) + 1/2 Cl2(g) + 2 CO(g)", "steps": [{"step": "RhCl(CO)2(g) → RhCl(CO)2*", "rev-vdW-DF2": [-3.34, 0.0, -1.6, 0.5, 2.0], "r²SCAN+rVV10": [-3.7, 0.0, -2.8, -0.5, 1.1], "optB88-vdW": [-3.29, 0.0, -1.8, 0.4, 1.8], "RPBE": [-1.86, 0.0, 1.5, 3.0, 3.6]}, {"step": "RhCl(CO)2* → RhCl(CO)* + CO*", "values": "as above"}, {"step": "RhCl(CO)* → RhCl* + CO*", "values": "as above"}, {"step": "RhCl* → Rh* + Cl*", "values": "as above"}, {"step": "CO* → CO(g)", "times": "2", "values": "as above"}, {"step": "2 Cl* → Cl2(g)", "times": "1/2", "note": "No minimum was found for Cl2*, whose pieces stand for it.", "rev-vdW-DF2": [4.26, 4.26, -29.3, -21.6, -16.1], "r²SCAN+rVV10": [4.77, 4.77, -34.7, -26.0, -19.9], "optB88-vdW": [4.27, 4.27, -29.4, -21.6, -16.2], "RPBE": [3.41, 3.41, -20.3, -14.1, -9.8], "log10_prefactor": 15.9}, {"step": "Rh* → Rh(s)", "values": "as above"}]}, "by_thermodynamics": {"about": "Each reactant's most favourable overall reaction by itself or with the film, whatever its rate, among the calculated solids and this network's gases, by rev-vdW-DF2's free energy at 300 °C.", "[RhCl(CO)2]2": {"reaction": "10/3 RhAl(s) + [RhCl(CO)2]2(g) → 4/3 Al2O3(s) + 16/3 Rh(s) + 4 C(s) + 1/3 [AlCl3]2(g)", "electronic energy, and free energy at 200, 300 and 400 °C with each gas at 1 bar, in eV": {"rev-vdW-DF2": [-10.73, -9.17, -8.86, -8.54], "r²SCAN+rVV10": [-11.41, -9.85, -9.53, -9.22], "optB88-vdW": [-11.44, -9.88, -9.57, -9.26], "RPBE": [-6.47, -4.91, -4.6, -4.28]}, "agreement": "The functionals agree on the sign at 300 °C, where they differ by up to 4.97 eV, or 61% of its mean size."}, "AlCl3": {"reaction": "AlCl3(g) → 1/2 [AlCl3]2(g)", "electronic energy, and free energy at 200, 300 and 400 °C with each gas at 1 bar, in eV": {"rev-vdW-DF2": [-0.63, -0.22, -0.14, -0.06], "r²SCAN+rVV10": [-0.72, -0.3, -0.23, -0.15], "optB88-vdW": [-0.65, -0.24, -0.16, -0.08], "RPBE": [-0.46, -0.05, 0.03, 0.11]}, "agreement": "The functionals disagree on the sign at 300 °C, where they differ by up to 0.26 eV, or 186% of its mean size."}, "H2": "none"}, "decomposition_in_the_gas": {"method": "Single points in Gaussian bases in our DFT code, on PBE0-D3(BJ) structures, for the single steps that a search with the learned potential OrbMol-v2 found likeliest. Saddles have transition-state theory's rates, and bonds that break without one a ceiling, from rejoining at every collision. The rates are for 10 Pa of the vapour in 100 Pa of N2, and are forward ones alone, so less is lost where the products rejoin. Surfaces, chains and routes of several steps aren't counted, and can be far faster. Against 5 measured rates of silanes' and aluminium alkyls' eliminations at high pressure, the rates were off by a mean factor of 18.1 in ωB97M-V, 19.8 in PBE0-D3(BJ) and 86.0 in r²SCAN-D4. As free-energy barriers, in ωB97M-V, 8 differences between them of over 0.2 eV (0.68 on average) were 29% off, and 100% had the right sign. So ωB97M-V missed our pass mark (tenfold, with differences under 50% off and 85% right in sign). No transition metal's rate was checked, nor the slowing at low pressure. These rates aren't in the simulation.", "[RhCl(CO)2]2": {"fastest_at_400_°C": "Rh2Cl2(CO)4 → Rh2Cl2(CO)3 + CO", "log10 of a ceiling on the calculated channels' forward rate per second at 200, 300 and 400 °C": {"ωB97M-V": [-3.2, 0.6, 3.3], "PBE0-D3(BJ)": [-6.4, -2.0, 1.1], "r²SCAN-D4": [-8.6, -3.8, -0.5], "ωB97M(2)": [-6.1, -1.8, 1.2]}, "notes_on_the_results": {"doubts": ["The splitting of Rh2Cl2(CO)4 isn't counted as decomposition. In ωB97M-V, under 0.1% of the formula units in 10 Pa are single RhCl(CO)2 at 100 °C, and 0.156% at 400 °C. The total lacks their reactions with each other, and the oligomers' own channels, but for a neutral ligand's loss."]}}, "AlCl3": {"fastest_at_400_°C": "AlCl3 → AlCl2 + Cl", "log10 of a ceiling on the calculated channels' forward rate per second at 200, 300 and 400 °C": {"ωB97M-V": [-40.4, -30.4, -24.0], "PBE0-D3(BJ)": [-38.6, -28.8, -22.6], "r²SCAN-D4": [-38.8, -29.1, -22.9], "ωB97M(2)": [-39.3, -29.6, -23.4], "CCSD(T)": [-39.3, -29.6, -23.4]}, "notes_on_the_results": {"doubts": ["The splitting of Al2Cl6 isn't counted as decomposition. In ωB97M-V, 0.134% of the formula units in 10 Pa are single AlCl3 at 100 °C, and 99.8% at 400 °C. The total lacks their reactions with each other, and the oligomers' own channels."]}}, "H2": {"fastest_at_400_°C": "H2 → 2 H", "log10 of a ceiling on the calculated channels' forward rate per second at 200, 300 and 400 °C": {"ωB97M-V": [-39.8, -31.6, -25.8], "PBE0-D3(BJ)": [-38.0, -30.1, -24.5], "r²SCAN-D4": [-39.4, -31.3, -25.6], "ωB97M(2)": [-39.8, -31.6, -25.8], "CCSD(T)": [-40.2, -31.9, -26.1]}}}}, "simulated_growth": {"about": "Simulated every 25 °C. Growth is the metal's atoms a nm² in the last cycle, and counts from 0.15. It's unlimited, as in chemical vapour deposition, if it's over 30 or if a dose of the precursor by itself still deposits over a quarter as much after 200 to 1,900 s of it, on the shared steps, which lack any traps or routes that this cycle's add. That deposit may then still be changing, by tenfold or more. What one reactant deposits otherwise is named at about that share, and etching is a net loss of the metal. Such rates assume an endless supply of gas. Self-limited growth needn't be saturated, since the cycle may clear the residues that stop a reactant by itself. A window is where growth is self-limited, the metal's share of the deposit is within 9 at.% of the film's, the precursor doesn't go on depositing with its residues, and no foreign solid is named. One is named only if it's favoured at the end of every dose (in unlimited growth, of the precursor's), among the elements and the incomplete set of compounds, nearly all binary, that were calculated. The face also has to hold over one atom a nm² of each of its foreign elements, even if only in whole ligands, so a solid may be favoured within a window too. Of several, the one that gains most for each of its atoms is named, though another may be more stable. Where the cycles swing, and no solid passes that test in all of them, one that passes it in over half of them is named. All four functionals put every checked deposition from a halide, a carbonyl or RuO4 too far uphill, by about half of its enthalpy's mean size, so a lack of growth, or etching, may be false even where they agree.", "doubt": "Any metal from the precursor by itself grows at this compound face's rates, though it would soon cover the face, so such growth may be false. The precursor's carbon has no sink in the model's main runs, so any that stays shuts the face, and limits the growth by assumption. A lack of deposition by the precursor alone, or a window's upper end, is therefore no sign that it's stable. In the other limit, if its carbon can also become graphite with no barrier, which may be too easy, the precursor alone first goes on depositing at 250 °C in rev-vdW-DF2. Only bare C atoms and chains become graphite, so any other fragments can jam the face, and delay that by over 100 K. RhCl3 (which is assumed to be as volatile as RhI3) leaves as fast as its vapour pressure in the model allows at 475 to 575 °C in rev-vdW-DF2; 550 to 650 °C in r²SCAN+rVV10; 525 to 600 °C in optB88-vdW. That rate is an upper bound, and the pressure can be several powers of ten off, so any etching, onset or end of growth there is unsure. At 225 °C in rev-vdW-DF2 the cycles don't settle, but swing, and their mean is given. Such swings need the model's uniform layer, and may not be real. Whether rev-vdW-DF2 has a window rests on which adsorbates are assumed to crowd each other.", "rev-vdW-DF2": {"outcomes": {"50 to 75 °C": "no growth of RhAl, with solid Al2O3 favoured", "100 to 125 °C": "no growth of RhAl", "150 to 200 °C": "self-limited growth, off the film's composition", "225 °C": "self-limited growth", "250 to 300 °C": "self-limited growth, off the film's composition", "325 to 650 °C": "unlimited growth, off the film's composition"}, "°C": [100, 150, 200, 250, 300, 350, 400], "Rh in a cycle": [0.054, 0.43, 2.3, 4.2, 9.1, 26, 150], "Al in a cycle": [0, 0, 0.8, 1.6, 0.063, 0, 0], "Rh from the precursor alone, with no sink for its carbon": [0, 0, 0.0068, 0.15, 1.6, 18, 150], "Rh from the precursor alone, if its residues can form solids, and its carbon graphite, with no barrier": [0, 0, 0.0068, 0.15, 1.6, 18, 150], "earlier_cycles_that_did_grow_where_the_last_doesn't,_if_ten_or_more": {"100 °C": 12, "125 °C": 12}, "where_the_layer_swings_from_cycle_to_cycle_so_that_the_last_ones'_mean_is_given": "225 °C", "C left in broken ligands by its first dose": [0, 0, 0, 0, 0, 0, 0], "at_125_°C_where_the_cycles_give_no_growth": {"left_on_each_nm2": {"Cl*": 7.9, "AlCl4*": 2.8, "AlCl3*": 0.29}, "most_limiting_step": "Cl* + H* → HCl*, in the dose and purge of H2. Its barrier on the bare face is 1.58 eV. Made ten times faster both ways, it raises the growth a few cycles later from 0.15 to 0.57, the most of 7 tried that pile up no residue. Over the last 20 of 200 more cycles the mean growth is 0.59 with that haste, and 0.15 without."}}, "r²SCAN+rVV10": {"outcomes": {"50 to 75 °C": "no growth of RhAl, with solid Al2O3 favoured", "100 to 125 °C": "no growth of RhAl", "150 to 250 °C": "self-limited growth, off the film's composition", "300 to 350 °C": "self-limited growth, off the film's composition", "375 to 650 °C": "unlimited growth, off the film's composition"}, "°C": [100, 150, 200, 250, 300, 350, 400], "Rh in a cycle": [0.03, 0.15, 1.4, 4.2, 4.9, 11, 29], "Al in a cycle": [0, 0, 0, 1.1, 2.9, 0.48, 0.097], "Rh from the precursor alone, with no sink for its carbon": [0, 0.013, 0, 0.028, 0.18, 2.2, 21], "Rh from the precursor alone, if its residues can form solids, and its carbon graphite, with no barrier": [0, 0.013, 0, 0.028, 0.18, 2.2, 21], "earlier_cycles_that_did_grow_where_the_last_doesn't,_if_ten_or_more": {"100 °C": 12}, "C left in broken ligands by its first dose": [0, 0, 0, 0, 0, 0, 0], "at_125_°C_where_the_cycles_give_no_growth": {"left_on_each_nm2": {"Cl*": 7.8, "AlCl4*": 3.1, "H*": 0.88}, "most_limiting_step": "Cl* + H* → HCl*, in the dose and purge of H2. Its barrier on the bare face is 1.77 eV. Made ten times faster both ways, it raises the growth a few cycles later from 0.053 to 0.22, the most of 8 tried that pile up no residue. Over the last 20 of 200 more cycles the mean growth is 0.22 with that haste, and 0.053 without."}}, "optB88-vdW": {"outcomes": {"50 to 75 °C": "no growth of RhAl, with solid Al2O3 favoured", "100 to 150 °C": "no growth of RhAl", "175 to 300 °C": "self-limited growth, off the film's composition", "325 to 650 °C": "unlimited growth, off the film's composition"}, "°C": [100, 150, 200, 250, 300, 350, 400], "Rh in a cycle": [0.025, 0.13, 1.6, 4.4, 8.1, 17, 78], "Al in a cycle": [0, 0, 0.018, 0.32, 0.095, 0, 0], "Rh from the precursor alone, with no sink for its carbon": [0, 0, 0, 0.059, 0.81, 9.0, 70], "Rh from the precursor alone, if its residues can form solids, and its carbon graphite, with no barrier": [0, 0, 0, 0.059, 0.81, 9.0, 70], "C left in broken ligands by its first dose": [0, 0, 0, 0, 0, 0, 0], "at_150_°C_where_the_cycles_give_no_growth": {"left_on_each_nm2": {"Cl*": 7.9, "AlCl4*": 2.9, "AlCl3*": 0.24, "Rh*": 0.067}, "most_limiting_step": "Cl* + H* → HCl*, in the dose and purge of H2. Its barrier on the bare face is 1.56 eV. Made ten times faster both ways, it raises the growth a few cycles later from 0.13 to 0.84, the most of 8 tried that pile up no residue. Over the last 20 of 200 more cycles the mean growth is 0.84 with that haste, and 0.13 without."}}, "RPBE": {"outcomes": {"50 °C": "no growth of RhAl", "75 to 275 °C": "self-limited growth, off the film's composition", "300 to 650 °C": "unlimited growth, off the film's composition"}, "°C": [100, 150, 200, 250, 300, 350, 400], "Rh in a cycle": [0.97, 2.5, 4.3, 8.1, 13, 35, 110], "Al in a cycle": [0, 0, 0, 0, 0, 0, 0], "Rh from the precursor alone, with no sink for its carbon": [0.018, 0, 0.045, 0.58, 5.1, 29, 100], "Rh from the precursor alone, if its residues can form solids, and its carbon graphite, with no barrier": [0.018, 0, 0.045, 0.58, 5.1, 29, 100], "C left in broken ligands by its first dose": [0, 0, 0, 0, 0, 0, 0], "at_50_°C_where_the_cycles_give_no_growth": {"left_on_each_nm2": {"Cl*": 5.9, "Rh*": 0.11, "AlCl4*": 0.078, "RhCl(CO)*": 0.076}}}, "rev-vdW-DF2, if every adsorbate crowds every other": {"50 °C": "no growth of RhAl", "75 to 100 °C": "no growth of RhAl, with solid Al2O3 favoured", "125 to 175 °C": "no growth of RhAl", "200 to 300 °C": "self-limited growth, off the film's composition", "325 to 650 °C": "unlimited growth, off the film's composition"}, "rev-vdW-DF2, if a metal atom can join or leave the film with one halogen, as at a kink": {"50 to 75 °C": "no growth of RhAl, with solid Al2O3 favoured", "100 to 125 °C": "no growth of RhAl", "150 to 200 °C": "self-limited growth, off the film's composition", "250 to 300 °C": "self-limited growth, off the film's composition", "325 to 650 °C": "unlimited growth, off the film's composition"}}, "one_simulated_cycle": {"about": "The mean of the last 30 of the 100 cycles, which swing, of rev-vdW-DF2's simulation at 225 °C, on each nm². Only the largest amounts are given.", "doses": [{"dose": "[RhCl(CO)2]2", "gases_given_off_less_taken_up": {"CO(g)": 4.7, "[RhCl(CO)2]2(g)": -0.92, "RhCl(CO)2(g)": -0.5, "AlCl3(g)": 0.024}, "left_after_its_purge": {"Cl*": 5.9, "AlCl3*": 0.57, "AlCl4*": 0.33, "Rh*": 0.12}, "change_in_solids": {"Rh(s)": 2.5, "RhAl(s)": -0.2}}, {"dose": "AlCl3", "gases_given_off_less_taken_up": {"[AlCl3]2(g)": -1.5, "AlCl3(g)": 0.0064}, "left_after_its_purge": {"Cl*": 7.9, "AlCl4*": 2.1, "AlCl3*": 0.63, "Rh*": 0.11}, "change_in_solids": {"RhAl(s)": 1.2, "Rh(s)": -1.2}}, {"dose": "H2", "gases_given_off_less_taken_up": {"HCl(g)": 9.3, "H2(g)": -4.7, "AlCl3(g)": 0.66}, "left_after_its_purge": {"Cl*": 4.8, "AlCl3*": 0.43, "AlCl2*": 0.28}, "change_in_solids": {"RhAl(s)": 1.3, "Rh(s)": -1.2}}]}, "simulated_window_up_to_400_°C": {"rev-vdW-DF2": "225 °C", "r²SCAN+rVV10": "275 °C", "optB88-vdW": "none", "RPBE": "none", "agreement": "The functionals disagree on whether there is one.", "rev-vdW-DF2, if every adsorbate crowds every other": "none", "rev-vdW-DF2, if a metal atom can join or leave the film with one halogen, as at a kink": "225 °C", "what the precursor's own deposition leaves of each window if its carbon can also become graphite with no barrier": {"rev-vdW-DF2": "225 °C", "r²SCAN+rVV10": "275 °C"}, "self-limited growth, without the window's other conditions": {"rev-vdW-DF2": "150 to 300 °C", "r²SCAN+rVV10": "150 to 350 °C", "optB88-vdW": "175 to 300 °C", "RPBE": "75 to 275 °C"}}}